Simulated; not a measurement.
{"formula": "SrNi4B", "space_group": "P6/mmm", "property": "electric field gradients and quadrupole couplings", "method": {"name": "r²SCAN", "program": "our DFT code", "known_error": "In our tests on 74 crystals, 83 quadrupole couplings of various elements lay typically 10% from the measured ones, and within 25% four times in five, though small ones can be far off."}, "notes": ["The gradients are for atoms at rest. Vzz is the tensor's principal value of largest size. A coupling is the size of eQVzz/h, for the isotope's tabulated quadrupole moment Q (Stone, IAEA, INDC(NDS)-0833, 2021). A site's number counts its element's sites in the structure's order."], "caution": "Some of these results are doubtful; see the notes after them.", "structure": {"cell": {"a": 5.135, "c": 6.776}, "sites": [["Sr", "1a", 0, 0, 0], ["Sr", "1b", 0, 0, 0.5], ["Ni", "2c", "1/3", "2/3", 0], ["Ni", "6i", 0.5, 0, 0.2969], ["B", "2d", "1/3", "2/3", 0.5]], "relaxed_in": "r²SCAN", "starting_structure": "a calculated one from the Alexandria database"}, "values": {"sites": {"Sr1": {"Vzz_1e21_V_per_m2": 7.64, "asymmetry": 0.0, "isotope": "87Sr", "quadrupole_coupling_size_MHz": 56.3, "highest_NQR_line_MHz": 9.39}, "Sr2": {"Vzz_1e21_V_per_m2": 14.2, "asymmetry": 0.0, "isotope": "87Sr", "quadrupole_coupling_size_MHz": 105, "highest_NQR_line_MHz": 17.5}, "Ni1": {"Vzz_1e21_V_per_m2": -2.04, "asymmetry": 0.0, "isotope": "61Ni", "quadrupole_coupling_size_MHz": 7.99, "highest_NQR_line_MHz": 4.0}, "Ni2": {"Vzz_1e21_V_per_m2": -2.82, "asymmetry": 0.37, "isotope": "61Ni", "quadrupole_coupling_size_MHz": 11.0, "highest_NQR_line_MHz": 5.64}, "B": {"Vzz_1e21_V_per_m2": -0.42, "asymmetry": 0.0, "Vzz_axis": "along c", "isotope": "11B", "quadrupole_coupling_size_MHz": 0.414, "highest_NQR_line_MHz": 0.207}}}, "ground_state": {"method": "r²SCAN", "program": "our DFT code", "energy_above_hull_meV_per_atom": 33, "magnetic_order": "none"}, "notes_on_the_results": {"notes": ["By Löwdin's projections, B's p orbital along the axis of Vzz holds 1.00 electrons, and the two across it 0.89 each on average. These counts move charge from anions to cations, so they compare only between sites with like neighbours, and to about 0.03 electron. In our tests an imbalance of under 0.2 electron followed the gradient poorly.", "The gradient at Ni1 and Ni2 is less sure than the known error says. In our repeats of gradients over 0.3 × 10²¹ V/m² that passed our other checks, our DFT code's and VASP's sizes differed by over a quarter at 17 of 48 sites of Ni and 12 of 44 of Ir, against 4% of all others.", "At Sr1, Sr2, Ni1 and Ni2, a coarser mesh of k-points may change the gradient by up to a quarter, or by 0.04 × 10²¹ V/m² where it is small."]}, "run_times": {"this_property": ["Our DFT code, r²SCAN single point with electric field gradients (12 atoms, 1,470 k-points): 13 s on 16 vCPUs (AMD EPYC).", "Our DFT code, r²SCAN single point with electric field gradients (12 atoms, 800 k-points): 27 s on 4 vCPUs (AMD EPYC).", "Our DFT code, r²SCAN single point (12 atoms, 800 k-points): 34 s on 4 vCPUs (AMD EPYC).", "Together these used 7.5 vCPU-minutes."]}}